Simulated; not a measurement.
{"material": "amorphous Hf₀.₆Sc₀.₄O₁.₈ on 4H-SiC", "family": "amorphous insulators on GaN and silicon carbide", "design": {"channel": "4H-SiC", "host": "Hf", "guest": "Sc", "share": 0.4, "nitrogen": 0}, "what": "one periodic stack of amorphous Hf₀.₆Sc₀.₄O₁.₈ and 4H-SiC(0001), with two interfaces", "formula": "Hf21Sc14C120H24O75Si120", "method": "Quenched from the melt with the learned potential PET-MAD, and partly relaxed in r²SCAN with the channel's inner planes held. The barriers use this stack's line-up, HSE06 edges for the channel, and dielectric-dependent PBE0 edges for the vibrating glass. The channel is two mirrored halves, whose backs are capped with hydrogen and face each other across a gap.", "check_against_measurements": {"summary": "Barriers for holes were compared with 18 photoemission values from three groups, mostly of simple oxides on GaN. A change of insulator within one group's values was 0.63 eV off, against 1.03 eV for predicting no change, but among the metal oxides alone it was hardly better than predicting no change. Barriers for electrons failed the same check (1.6 eV off, no better than no change), and oxynitrides, the interface's own dipole and the other properties are unchecked.", "properties": {"barrier for holes": {"bar": "missed, with an error in a change of 0.63 eV, where 0.5 was allowed and predicting no change gives 1.03", "least_change_taken_as_resolved": "0.65 eV"}}, "failed": {"barrier for electrons": "an error in a change of 1.63 eV, against a bar of 0.50 and 1.60 for predicting no change"}}, "known_limit": "Against 12 measured cases on GaN and SiC, ten of this method's conduction edges were within about 0.8 eV, as often high as low. MgO's was about 3 eV too low, and that of an oxide of Al and Ti 1.5 eV too high. So a change in the barrier for electrons between insulators was no better than predicting none.", "caveats": ["By our own rule, a cell is partly crystallised if its cations' strongest Bragg peak is over half a perfect crystal's. Glassy ones have 0.15 to 0.4 of it, and some lie between.", "The hybrid's gaps of these glasses can miss those of real films by about 2 eV either way. Silica's is 9.9 eV against a measured 8.9 (Afanas'ev and Stesmans, 2000), and MgO's barriers on GaN are 2.3 eV for holes and 0.1 for electrons, against a measured 1.2 and 2.8 (Supardan and colleagues, 2019)."], "against_photoemission": "This very pair wasn't compared. In the check's HfO₂ on 4H-SiC, the insulator's conduction edge over the channel's valence edge is 0.23 eV above one group's measured value, and the barrier for holes is 0.57 eV above one group's measured value. This design may miss by another amount.", "quench_ps": 13.8, "partly_crystallised": false, "strongest_bragg_peak_of_the_cations": 0.229, "barriers_ev": {"electrons": 0.599, "holes": 2.339}, "r2scan_gap_at_one_k_point_ev": 2.621, "largest_force_left_ev_angstrom": 0.109, "structure_from_learned_potential": {"lattice_angstrom": [[9.228, 5.328, 0.0], [-9.228, 5.328, 0.0], [0.0, 0.0, 43.812]], "sites_fractional": [["Si", 0.998, 0.5014, 0.6275], ["Si", 0.1618, 0.8291, 0.6279], ["Si", 0.002, 0.9996, 0.6267], ["Si", 0.1688, 0.3358, 0.626], ["Si", 0.3346, 0.6676, 0.6254], ["Si", 0.3355, 0.1691, 0.6262], ["Si", 0.502, 0.499, 0.6247], ["Si", 0.6659, 0.8341, 0.6267], ["Si", 0.4969, 0.9978, 0.626], ["Si", 0.6655, 0.3311, 0.6253], ["Si", 0.8298, 0.6668, 0.624], ["Si", 0.8318, 0.1656, 0.6268], ["C", 0.166, 0.666, 0.6123], ["C", 0.3294, 0.9978, 0.6129], ["C", 0.1681, 0.1688, 0.6118], ["C", 0.3347, 0.5009, 0.6114], ["C", 0.4996, 0.8332, 0.6112], ["C", 0.5002, 0.3329, 0.6105], ["C", 0.6641, 0.6679, 0.611], ["C", 0.834, 0.0002, 0.6124], ["C", 0.6656, 0.1639, 0.6116], ["C", 0.8328, 0.4994, 0.6114], ["C", 0.0003, 0.8328, 0.6113], ["C", 0.9992, 0.3339, 0.6129], ["Si", 0.1662, 0.6667, 0.5686], ["Si", 0.3321, 0.9992, 0.5688], ["Si", 0.1669, 0.1671, 0.5685], ["Si", 0.3335, 0.5001, 0.5681], ["Si", 0.5, 0.8334, 0.5682], ["Si", 0.4998, 0.3331, 0.5678], ["Si", 0.666, 0.6672, 0.5679], ["Si", 0.8334, 0.0001, 0.5687], ["Si", 0.6665, 0.1659, 0.5683], ["Si", 0.8335, 0.4997, 0.5683], ["Si", 0.0007, 0.8335, 0.5683], ["Si", 0.9995, 0.3333, 0.5688], ["C", 0.1667, 0.5, 0.5538], ["C", 0.3333, 0.8333, 0.5538], ["C", 0.1667, 1.0, 0.5538], ["C", 0.3333, 0.3333, 0.5538], ["C", 0.5, 0.6667, 0.5538], ["C", 0.5, 0.1667, 0.5538], ["C", 0.6667, 0.5, 0.5538], ["C", 0.8333, 0.8333, 0.5538], ["C", 0.6667, 1.0, 0.5538], ["C", 0.8333, 0.3333, 0.5538], ["C", 0.0, 0.6667, 0.5538], ["C", 0.0, 0.1667, 0.5538], ["Si", 0.1667, 0.5, 0.5106], ["Si", 0.3333, 0.8333, 0.5106], ["Si", 0.1667, 1.0, 0.5106], ["Si", 0.3333, 0.3333, 0.5106], ["Si", 0.5, 0.6667, 0.5106], ["Si", 0.5, 0.1667, 0.5106], ["Si", 0.6667, 0.5, 0.5106], ["Si", 0.8333, 0.8333, 0.5106], ["Si", 0.6667, 1.0, 0.5106], ["Si", 0.8333, 0.3333, 0.5106], ["Si", 0.0, 0.6667, 0.5106], ["Si", 0.0, 0.1667, 0.5106], ["C", 0.1667, 0.6667, 0.4962], ["C", 0.3333, 0.0, 0.4962], ["C", 0.1667, 0.1667, 0.4962], ["C", 0.3333, 0.5, 0.4962], ["C", 0.5, 0.8333, 0.4962], ["C", 0.5, 0.3333, 0.4962], ["C", 0.6667, 0.6667, 0.4962], ["C", 0.8333, 0.0, 0.4962], ["C", 0.6667, 0.1667, 0.4962], ["C", 0.8333, 0.5, 0.4962], ["C", 0.0, 0.8333, 0.4962], ["C", 0.0, 0.3333, 0.4962], ["Si", 0.1667, 0.6667, 0.4531], ["Si", 0.3333, 0.0, 0.4531], ["Si", 0.1667, 0.1667, 0.4531], ["Si", 0.3333, 0.5, 0.4531], ["Si", 0.5, 0.8333, 0.4531], ["Si", 0.5, 0.3333, 0.4531], ["Si", 0.6667, 0.6667, 0.4531], ["Si", 0.8333, 0.0, 0.4531], ["Si", 0.6667, 0.1667, 0.4531], ["Si", 0.8333, 0.5, 0.4531], ["Si", 0.0, 0.8333, 0.4531], ["Si", 0.0, 0.3333, 0.4531], ["C", 1.0, 0.5, 0.4388], ["C", 0.1667, 0.8333, 0.4388], ["C", 0.0, 0.0, 0.4388], ["C", 0.1667, 0.3333, 0.4388], ["C", 0.3333, 0.6667, 0.4388], ["C", 0.3333, 0.1667, 0.4388], ["C", 0.5, 0.5, 0.4388], ["C", 0.6667, 0.8333, 0.4388], ["C", 0.5, 1.0, 0.4388], ["C", 0.6667, 0.3333, 0.4388], ["C", 0.8333, 0.6667, 0.4388], ["C", 0.8333, 0.1667, 0.4388], ["Si", 1.0, 0.5, 0.3956], ["Si", 0.1667, 0.8333, 0.3956], ["Si", 0.0, 0.0, 0.3956], ["Si", 0.1667, 0.3333, 0.3956], ["Si", 0.3333, 0.6667, 0.3956], ["Si", 0.3333, 0.1667, 0.3956], ["Si", 0.5, 0.5, 0.3956], ["Si", 0.6667, 0.8333, 0.3956], ["Si", 0.5, 1.0, 0.3956], ["Si", 0.6667, 0.3333, 0.3956], ["Si", 0.8333, 0.6667, 0.3956], ["Si", 0.8333, 0.1667, 0.3956], ["C", 0.1667, 0.6667, 0.3812], ["C", 0.3333, 0.0, 0.3812], ["C", 0.1667, 0.1667, 0.3812], ["C", 0.3333, 0.5, 0.3812], ["C", 0.5, 0.8333, 0.3812], ["C", 0.5, 0.3333, 0.3812], ["C", 0.6667, 0.6667, 0.3812], ["C", 0.8333, 0.0, 0.3812], ["C", 0.6667, 0.1667, 0.3812], ["C", 0.8333, 0.5, 0.3812], ["C", 0.0, 0.8333, 0.3812], ["C", 0.0, 0.3333, 0.3812], ["H", 0.1667, 0.6667, 0.3568], ["H", 0.3333, 0.0, 0.3568], ["H", 0.1667, 0.1667, 0.3568], ["H", 0.3333, 0.5, 0.3568], ["H", 0.5, 0.8333, 0.3568], ["H", 0.5, 0.3333, 0.3568], ["H", 0.6667, 0.6667, 0.3568], ["H", 0.8333, 0.0, 0.3568], ["H", 0.6667, 0.1667, 0.3568], ["H", 0.8333, 0.5, 0.3568], ["H", 0.0, 0.8333, 0.3568], ["H", 0.0, 0.3333, 0.3568], ["Si", 0.0022, 0.5042, 0.0011], ["Si", 0.166, 0.8343, 0.0003], ["Si", 0.0021, 0.0052, 0.9994], ["Si", 0.1679, 0.3388, 0.9994], ["Si", 0.3332, 0.6703, 0.0001], ["Si", 0.3316, 0.1666, 0.0], ["Si", 0.5008, 0.5044, 0.9997], ["Si", 0.6654, 0.8378, 0.9994], ["Si", 0.5012, 0.0052, 0.9994], ["Si", 0.6679, 0.3385, 0.0007], ["Si", 0.8321, 0.6706, 0.9993], ["Si", 0.8345, 0.1717, 0.9995], ["C", 0.1669, 0.6691, 0.0149], ["C", 0.334, 0.0018, 0.0144], ["C", 0.1673, 0.1711, 0.0139], ["C", 0.3338, 0.5029, 0.014], ["C", 0.4996, 0.8378, 0.014], ["C", 0.4994, 0.3353, 0.0138], ["C", 0.6665, 0.6712, 0.0142], ["C", 0.8347, 0.0045, 0.0133], ["C", 0.6683, 0.1709, 0.0141], ["C", 0.8344, 0.5043, 0.0142], ["C", 0.9992, 0.8371, 0.0138], ["C", 0.0005, 0.3358, 0.0144], ["Si", 0.1668, 0.6671, 0.0577], ["Si", 0.3337, 0.0001, 0.0574], ["Si", 0.1667, 0.1675, 0.0572], ["Si", 0.3334, 0.5003, 0.0572], ["Si", 0.4998, 0.8341, 0.0572], ["Si", 0.4998, 0.3336, 0.0573], ["Si", 0.6667, 0.6677, 0.0572], ["Si", 0.8337, 0.0007, 0.057], ["Si", 0.667, 0.1672, 0.0574], ["Si", 0.8335, 0.5009, 0.0575], ["Si", 0.9995, 0.834, 0.0571], ["Si", 0.0, 0.3334, 0.0575], ["C", 0.1667, 0.5, 0.0717], ["C", 0.3333, 0.8333, 0.0717], ["C", 0.1667, 1.0, 0.0717], ["C", 0.3333, 0.3333, 0.0717], ["C", 0.5, 0.6667, 0.0717], ["C", 0.5, 0.1667, 0.0717], ["C", 0.6667, 0.5, 0.0717], ["C", 0.8333, 0.8333, 0.0717], ["C", 0.6667, 1.0, 0.0717], ["C", 0.8333, 0.3333, 0.0717], ["C", 0.0, 0.6667, 0.0717], ["C", 0.0, 0.1667, 0.0717], ["Si", 0.1667, 0.5, 0.1149], ["Si", 0.3333, 0.8333, 0.1149], ["Si", 0.1667, 1.0, 0.1149], ["Si", 0.3333, 0.3333, 0.1149], ["Si", 0.5, 0.6667, 0.1149], ["Si", 0.5, 0.1667, 0.1149], ["Si", 0.6667, 0.5, 0.1149], ["Si", 0.8333, 0.8333, 0.1149], ["Si", 0.6667, 1.0, 0.1149], ["Si", 0.8333, 0.3333, 0.1149], ["Si", 0.0, 0.6667, 0.1149], ["Si", 0.0, 0.1667, 0.1149], ["C", 0.1667, 0.6667, 0.1293], ["C", 0.3333, 0.0, 0.1293], ["C", 0.1667, 0.1667, 0.1293], ["C", 0.3333, 0.5, 0.1293], ["C", 0.5, 0.8333, 0.1293], ["C", 0.5, 0.3333, 0.1293], ["C", 0.6667, 0.6667, 0.1293], ["C", 0.8333, 0.0, 0.1293], ["C", 0.6667, 0.1667, 0.1293], ["C", 0.8333, 0.5, 0.1293], ["C", 0.0, 0.8333, 0.1293], ["C", 0.0, 0.3333, 0.1293], ["Si", 0.1667, 0.6667, 0.1724], ["Si", 0.3333, 0.0, 0.1724], ["Si", 0.1667, 0.1667, 0.1724], ["Si", 0.3333, 0.5, 0.1724], ["Si", 0.5, 0.8333, 0.1724], ["Si", 0.5, 0.3333, 0.1724], ["Si", 0.6667, 0.6667, 0.1724], ["Si", 0.8333, 0.0, 0.1724], ["Si", 0.6667, 0.1667, 0.1724], ["Si", 0.8333, 0.5, 0.1724], ["Si", 0.0, 0.8333, 0.1724], ["Si", 0.0, 0.3333, 0.1724], ["C", 1.0, 0.5, 0.1867], ["C", 0.1667, 0.8333, 0.1867], ["C", 0.0, 0.0, 0.1867], ["C", 0.1667, 0.3333, 0.1867], ["C", 0.3333, 0.6667, 0.1867], ["C", 0.3333, 0.1667, 0.1867], ["C", 0.5, 0.5, 0.1867], ["C", 0.6667, 0.8333, 0.1867], ["C", 0.5, 1.0, 0.1867], ["C", 0.6667, 0.3333, 0.1867], ["C", 0.8333, 0.6667, 0.1867], ["C", 0.8333, 0.1667, 0.1867], ["Si", 1.0, 0.5, 0.2299], ["Si", 0.1667, 0.8333, 0.2299], ["Si", 0.0, 0.0, 0.2299], ["Si", 0.1667, 0.3333, 0.2299], ["Si", 0.3333, 0.6667, 0.2299], ["Si", 0.3333, 0.1667, 0.2299], ["Si", 0.5, 0.5, 0.2299], ["Si", 0.6667, 0.8333, 0.2299], ["Si", 0.5, 1.0, 0.2299], ["Si", 0.6667, 0.3333, 0.2299], ["Si", 0.8333, 0.6667, 0.2299], ["Si", 0.8333, 0.1667, 0.2299], ["C", 0.1667, 0.6667, 0.2443], ["C", 0.3333, 0.0, 0.2443], ["C", 0.1667, 0.1667, 0.2443], ["C", 0.3333, 0.5, 0.2443], ["C", 0.5, 0.8333, 0.2443], ["C", 0.5, 0.3333, 0.2443], ["C", 0.6667, 0.6667, 0.2443], ["C", 0.8333, 0.0, 0.2443], ["C", 0.6667, 0.1667, 0.2443], ["C", 0.8333, 0.5, 0.2443], ["C", 0.0, 0.8333, 0.2443], ["C", 0.0, 0.3333, 0.2443], ["H", 0.1667, 0.6667, 0.2687], ["H", 0.3333, 0.0, 0.2687], ["H", 0.1667, 0.1667, 0.2687], ["H", 0.3333, 0.5, 0.2687], ["H", 0.5, 0.8333, 0.2687], ["H", 0.5, 0.3333, 0.2687], ["H", 0.6667, 0.6667, 0.2687], ["H", 0.8333, 0.0, 0.2687], ["H", 0.6667, 0.1667, 0.2687], ["H", 0.8333, 0.5, 0.2687], ["H", 0.0, 0.8333, 0.2687], ["H", 0.0, 0.3333, 0.2687], ["Sc", 0.5023, 0.1868, 0.8108], ["Hf", 0.9887, 0.6555, 0.8765], ["O", 0.5508, 0.3419, 0.7384], ["O", 0.6673, 0.413, 0.8225], ["O", 0.4377, 0.2258, 0.8575], ["O", 0.4637, 0.8603, 0.7181], ["O", 0.8315, 0.6986, 0.853], ["O", 0.3406, 0.6664, 0.6635], ["O", 0.017, 0.0229, 0.9613], ["O", 0.5191, 0.3677, 0.9081], ["O", 0.9126, 0.0466, 0.847], ["Hf", 0.0231, 0.1785, 0.9304], ["O", 0.1549, 0.7853, 0.8493], ["Sc", 0.5207, 0.334, 0.69], ["O", 0.4995, 0.8567, 0.9031], ["O", 0.3894, 0.9912, 0.7792], ["Hf", 0.7343, 0.3356, 0.7421], ["O", 0.8883, 0.4977, 0.774], ["O", 0.7734, 0.7114, 0.7844], ["O", 0.3326, 0.3374, 0.7115], ["O", 0.5097, 0.5095, 0.9627], ["O", 0.1157, 0.826, 0.7877], ["Hf", 0.1964, 0.5389, 0.9304], ["O", 0.3283, 0.0292, 0.9086], ["O", 0.5155, 0.6042, 0.728], ["O", 0.0822, 0.4948, 0.8066], ["O", 0.6318, 0.9215, 0.7895], ["Hf", 0.7241, 0.0252, 0.8267], ["O", 0.648, 0.1447, 0.7212], ["O", 0.1601, 0.8333, 0.9635], ["Hf", 0.6493, 0.9933, 0.6904], ["O", 0.5174, 0.0254, 0.9616], ["O", 0.874, 0.764, 0.7265], ["O", 0.8387, 0.0205, 0.9097], ["O", 0.8035, 0.5032, 0.9076], ["O", 0.1772, 0.3491, 0.6641], ["O", 0.0302, 0.1819, 0.7128], ["O", 0.323, 0.6643, 0.9632], ["O", 0.8354, 0.1789, 0.961], ["Sc", 0.274, 0.7621, 0.697], ["Hf", 0.2996, 0.5222, 0.8102], ["O", 0.8229, 0.6702, 0.6607], ["O", 0.674, 0.2174, 0.783], ["Sc", 0.0074, 0.3383, 0.6907], ["O", 0.1487, 0.8058, 0.6663], ["Hf", 0.6606, 0.5963, 0.8222], ["O", 0.207, 0.3939, 0.7708], ["O", 0.6618, 0.8452, 0.6642], ["O", 0.9385, 0.335, 0.7378], ["O", 0.6762, 0.7181, 0.9039], ["Hf", 0.8615, 0.3704, 0.813], ["Sc", 0.4862, 0.1825, 0.9344], ["O", 0.9043, 0.1965, 0.8029], ["Sc", 0.1676, 0.1322, 0.6923], ["Hf", 0.844, 0.3673, 0.9334], ["O", 0.4127, 0.988, 0.8357], ["Hf", 0.0797, 0.1607, 0.8183], ["O", 0.1774, 0.1908, 0.9035], ["O", 0.0216, 0.8609, 0.8958], ["O", 0.6632, 0.8357, 0.85], ["O", 0.2155, 0.0261, 0.724], ["Sc", 0.6983, 0.7645, 0.7455], ["O", 0.1591, 0.3435, 0.9616], ["O", 0.9968, 0.5048, 0.6654], ["Hf", 0.6618, 0.5652, 0.9312], ["O", 0.4853, 0.5409, 0.7932], ["Sc", 0.934, 0.1412, 0.7508], ["O", 0.8037, 0.487, 0.7107], ["Sc", 0.4803, 0.7043, 0.8754], ["O", 0.7466, 0.9668, 0.733], ["O", 0.6705, 0.1997, 0.9104], ["O", 0.3243, 0.1512, 0.9627], ["O", 0.4933, 0.9867, 0.6634], ["O", 0.1587, 0.0492, 0.8372], ["Hf", 0.8419, 0.8708, 0.8775], ["O", 0.3455, 0.1818, 0.6638], ["O", 0.502, 0.4932, 0.6628], ["O", 0.0034, 0.4976, 0.9634], ["O", 0.2222, 0.3459, 0.8398], ["O", 0.6961, 0.1905, 0.8419], ["Sc", 0.6669, 0.3296, 0.8715], ["O", 0.6722, 0.3425, 0.9625], ["Hf", 0.2795, 0.8068, 0.8106], ["Sc", 0.9385, 0.7018, 0.7639], ["O", 0.3517, 0.223, 0.787], ["O", 0.018, 0.0011, 0.6632], ["O", 0.3301, 0.5142, 0.9012], ["O", 0.6608, 0.8525, 0.9625], ["O", 0.8272, 0.1667, 0.6655], ["Hf", 0.2191, 0.0286, 0.7673], ["O", 0.6532, 0.3228, 0.6619], ["O", 0.3533, 0.6927, 0.8379], ["O", 0.5015, 0.5327, 0.8547], ["O", 0.8201, 0.6633, 0.9622], ["O", 0.0935, 0.6869, 0.7297], ["Hf", 0.3524, 0.3525, 0.8787], ["O", 0.1179, 0.6391, 0.9067], ["O", 0.3022, 0.6839, 0.7777], ["O", 0.8905, 0.4594, 0.8554], ["Hf", 0.1129, 0.5248, 0.7566], ["Sc", 0.5539, 0.9885, 0.756], ["Hf", 0.373, 0.5261, 0.6932], ["O", 0.2056, 0.5339, 0.7139], ["Hf", 0.2723, 0.0002, 0.8644], ["O", 0.0046, 0.3462, 0.9141], ["Sc", 0.1512, 0.9626, 0.9349], ["Hf", 0.9433, 0.6723, 0.6936], ["O", 0.0464, 0.0644, 0.7764], ["Sc", 0.4088, 0.3986, 0.7559], ["Hf", 0.6446, 0.979, 0.9313]]}, "structure_after_r2scan": {"lattice_angstrom": [[9.228, 5.328, 0.0], [-9.228, 5.328, 0.0], [0.0, 0.0, 43.812]], "sites_fractional": [["Si", 0.9997, 0.4988, 0.6268], ["Si", 0.1634, 0.8284, 0.6272], ["Si", 0.0014, 0.9951, 0.6268], ["Si", 0.1687, 0.3336, 0.6255], ["Si", 0.3358, 0.6668, 0.6252], ["Si", 0.3353, 0.1668, 0.6254], ["Si", 0.5021, 0.4984, 0.6246], ["Si", 0.6669, 0.8342, 0.6267], ["Si", 0.4985, 0.9978, 0.6254], ["Si", 0.668, 0.3327, 0.6258], ["Si", 0.8317, 0.6643, 0.6249], ["Si", 0.8334, 0.1655, 0.6261], ["C", 0.1675, 0.6654, 0.6121], ["C", 0.3307, 0.997, 0.6124], ["C", 0.167, 0.1655, 0.6119], ["C", 0.335, 0.4997, 0.6113], ["C", 0.5007, 0.8328, 0.611], ["C", 0.5012, 0.3324, 0.6107], ["C", 0.6663, 0.6673, 0.6116], ["C", 0.8353, 0.9992, 0.6124], ["C", 0.6667, 0.165, 0.6116], ["C", 0.8342, 0.4988, 0.6113], ["C", 0.0001, 0.8303, 0.6113], ["C", 0.0003, 0.3321, 0.612], ["Si", 0.1666, 0.6666, 0.5685], ["Si", 0.3323, 0.999, 0.5686], ["Si", 0.1664, 0.1663, 0.5684], ["Si", 0.3336, 0.4999, 0.5681], ["Si", 0.5002, 0.8332, 0.5682], ["Si", 0.5002, 0.3331, 0.5679], ["Si", 0.6665, 0.6671, 0.5682], ["Si", 0.8337, 0.9998, 0.5687], ["Si", 0.6668, 0.1663, 0.5684], ["Si", 0.8336, 0.4996, 0.5683], ["Si", 0.0004, 0.8328, 0.5683], ["Si", 0.9997, 0.3328, 0.5685], ["C", 0.1667, 0.5, 0.5538], ["C", 0.3333, 0.8333, 0.5538], ["C", 0.1667, 1.0, 0.5538], ["C", 0.3333, 0.3333, 0.5538], ["C", 0.5, 0.6667, 0.5538], ["C", 0.5, 0.1667, 0.5538], ["C", 0.6667, 0.5, 0.5538], ["C", 0.8333, 0.8333, 0.5538], ["C", 0.6667, 1.0, 0.5538], ["C", 0.8333, 0.3333, 0.5538], ["C", 0.0, 0.6667, 0.5538], ["C", 0.0, 0.1667, 0.5538], ["Si", 0.1667, 0.5, 0.5106], ["Si", 0.3333, 0.8333, 0.5106], ["Si", 0.1667, 1.0, 0.5106], ["Si", 0.3333, 0.3333, 0.5106], ["Si", 0.5, 0.6667, 0.5106], ["Si", 0.5, 0.1667, 0.5106], ["Si", 0.6667, 0.5, 0.5106], ["Si", 0.8333, 0.8333, 0.5106], ["Si", 0.6667, 1.0, 0.5106], ["Si", 0.8333, 0.3333, 0.5106], ["Si", 0.0, 0.6667, 0.5106], ["Si", 0.0, 0.1667, 0.5106], ["C", 0.1667, 0.6667, 0.4962], ["C", 0.3333, 0.0, 0.4962], ["C", 0.1667, 0.1667, 0.4962], ["C", 0.3333, 0.5, 0.4962], ["C", 0.5, 0.8333, 0.4962], ["C", 0.5, 0.3333, 0.4962], ["C", 0.6667, 0.6667, 0.4962], ["C", 0.8333, 0.0, 0.4962], ["C", 0.6667, 0.1667, 0.4962], ["C", 0.8333, 0.5, 0.4962], ["C", 0.0, 0.8333, 0.4962], ["C", 0.0, 0.3333, 0.4962], ["Si", 0.1667, 0.6667, 0.4531], ["Si", 0.3333, 0.0, 0.4531], ["Si", 0.1667, 0.1667, 0.4531], ["Si", 0.3333, 0.5, 0.4531], ["Si", 0.5, 0.8333, 0.4531], ["Si", 0.5, 0.3333, 0.4531], ["Si", 0.6667, 0.6667, 0.4531], ["Si", 0.8333, 0.0, 0.4531], ["Si", 0.6667, 0.1667, 0.4531], ["Si", 0.8333, 0.5, 0.4531], ["Si", 0.0, 0.8333, 0.4531], ["Si", 0.0, 0.3333, 0.4531], ["C", 1.0, 0.5, 0.4388], ["C", 0.1667, 0.8333, 0.4388], ["C", 0.0, 0.0, 0.4388], ["C", 0.1667, 0.3333, 0.4388], ["C", 0.3333, 0.6667, 0.4388], ["C", 0.3333, 0.1667, 0.4388], ["C", 0.5, 0.5, 0.4388], ["C", 0.6667, 0.8333, 0.4388], ["C", 0.5, 1.0, 0.4388], ["C", 0.6667, 0.3333, 0.4388], ["C", 0.8333, 0.6667, 0.4388], ["C", 0.8333, 0.1667, 0.4388], ["Si", 1.0, 0.5, 0.3956], ["Si", 0.1667, 0.8333, 0.3956], ["Si", 0.0, 0.0, 0.3956], ["Si", 0.1667, 0.3333, 0.3956], ["Si", 0.3333, 0.6667, 0.3956], ["Si", 0.3333, 0.1667, 0.3956], ["Si", 0.5, 0.5, 0.3956], ["Si", 0.6667, 0.8333, 0.3956], ["Si", 0.5, 1.0, 0.3956], ["Si", 0.6667, 0.3333, 0.3956], ["Si", 0.8333, 0.6667, 0.3956], ["Si", 0.8333, 0.1667, 0.3956], ["C", 0.1667, 0.6667, 0.3812], ["C", 0.3333, 0.0, 0.3812], ["C", 0.1667, 0.1667, 0.3812], ["C", 0.3333, 0.5, 0.3812], ["C", 0.5, 0.8333, 0.3812], ["C", 0.5, 0.3333, 0.3812], ["C", 0.6667, 0.6667, 0.3812], ["C", 0.8333, 0.0, 0.3812], ["C", 0.6667, 0.1667, 0.3812], ["C", 0.8333, 0.5, 0.3812], ["C", 0.0, 0.8333, 0.3812], ["C", 0.0, 0.3333, 0.3812], ["H", 0.1667, 0.6667, 0.3568], ["H", 0.3333, 0.0, 0.3568], ["H", 0.1667, 0.1667, 0.3568], ["H", 0.3333, 0.5, 0.3568], ["H", 0.5, 0.8333, 0.3568], ["H", 0.5, 0.3333, 0.3568], ["H", 0.6667, 0.6667, 0.3568], ["H", 0.8333, 0.0, 0.3568], ["H", 0.6667, 0.1667, 0.3568], ["H", 0.8333, 0.5, 0.3568], ["H", 0.0, 0.8333, 0.3568], ["H", 0.0, 0.3333, 0.3568], ["Si", 0.0008, 0.5014, 0.0008], ["Si", 0.1649, 0.8319, 0.0], ["Si", 0.0007, 0.0018, 0.9995], ["Si", 0.1664, 0.3355, 0.9994], ["Si", 0.3319, 0.6674, 0.9997], ["Si", 0.3303, 0.1639, 0.9998], ["Si", 0.4993, 0.5014, 0.9996], ["Si", 0.6641, 0.8347, 0.9993], ["Si", 0.4997, 0.0018, 0.9993], ["Si", 0.6662, 0.3357, 0.0005], ["Si", 0.831, 0.6676, 0.9991], ["Si", 0.8329, 0.1681, 0.9996], ["C", 0.1659, 0.6668, 0.0146], ["C", 0.333, 0.9994, 0.0141], ["C", 0.1663, 0.1685, 0.0137], ["C", 0.3327, 0.5005, 0.0138], ["C", 0.4983, 0.8348, 0.0137], ["C", 0.4982, 0.3329, 0.0136], ["C", 0.6655, 0.6686, 0.0139], ["C", 0.8334, 0.0014, 0.0133], ["C", 0.6669, 0.1684, 0.0138], ["C", 0.8333, 0.5017, 0.0139], ["C", 0.9982, 0.8342, 0.0136], ["C", 0.9993, 0.3334, 0.0142], ["Si", 0.1666, 0.6667, 0.0575], ["Si", 0.3335, 0.9996, 0.0572], ["Si", 0.1667, 0.1671, 0.0572], ["Si", 0.3332, 0.4999, 0.0571], ["Si", 0.4993, 0.8334, 0.0571], ["Si", 0.4995, 0.333, 0.0572], ["Si", 0.6664, 0.6672, 0.0571], ["Si", 0.8335, 0.0002, 0.057], ["Si", 0.6667, 0.1669, 0.0573], ["Si", 0.8333, 0.5004, 0.0573], ["Si", 0.9992, 0.8334, 0.0571], ["Si", 0.9998, 0.333, 0.0574], ["C", 0.1667, 0.5, 0.0717], ["C", 0.3333, 0.8333, 0.0717], ["C", 0.1667, 1.0, 0.0717], ["C", 0.3333, 0.3333, 0.0717], ["C", 0.5, 0.6667, 0.0717], ["C", 0.5, 0.1667, 0.0717], ["C", 0.6667, 0.5, 0.0717], ["C", 0.8333, 0.8333, 0.0717], ["C", 0.6667, 1.0, 0.0717], ["C", 0.8333, 0.3333, 0.0717], ["C", 0.0, 0.6667, 0.0717], ["C", 0.0, 0.1667, 0.0717], ["Si", 0.1667, 0.5, 0.1149], ["Si", 0.3333, 0.8333, 0.1149], ["Si", 0.1667, 1.0, 0.1149], ["Si", 0.3333, 0.3333, 0.1149], ["Si", 0.5, 0.6667, 0.1149], ["Si", 0.5, 0.1667, 0.1149], ["Si", 0.6667, 0.5, 0.1149], ["Si", 0.8333, 0.8333, 0.1149], ["Si", 0.6667, 1.0, 0.1149], ["Si", 0.8333, 0.3333, 0.1149], ["Si", 0.0, 0.6667, 0.1149], ["Si", 0.0, 0.1667, 0.1149], ["C", 0.1667, 0.6667, 0.1293], ["C", 0.3333, 0.0, 0.1293], ["C", 0.1667, 0.1667, 0.1293], ["C", 0.3333, 0.5, 0.1293], ["C", 0.5, 0.8333, 0.1293], ["C", 0.5, 0.3333, 0.1293], ["C", 0.6667, 0.6667, 0.1293], ["C", 0.8333, 0.0, 0.1293], ["C", 0.6667, 0.1667, 0.1293], ["C", 0.8333, 0.5, 0.1293], ["C", 0.0, 0.8333, 0.1293], ["C", 0.0, 0.3333, 0.1293], ["Si", 0.1667, 0.6667, 0.1724], ["Si", 0.3333, 0.0, 0.1724], ["Si", 0.1667, 0.1667, 0.1724], ["Si", 0.3333, 0.5, 0.1724], ["Si", 0.5, 0.8333, 0.1724], ["Si", 0.5, 0.3333, 0.1724], ["Si", 0.6667, 0.6667, 0.1724], ["Si", 0.8333, 0.0, 0.1724], ["Si", 0.6667, 0.1667, 0.1724], ["Si", 0.8333, 0.5, 0.1724], ["Si", 0.0, 0.8333, 0.1724], ["Si", 0.0, 0.3333, 0.1724], ["C", 1.0, 0.5, 0.1867], ["C", 0.1667, 0.8333, 0.1867], ["C", 0.0, 0.0, 0.1867], ["C", 0.1667, 0.3333, 0.1867], ["C", 0.3333, 0.6667, 0.1867], ["C", 0.3333, 0.1667, 0.1867], ["C", 0.5, 0.5, 0.1867], ["C", 0.6667, 0.8333, 0.1867], ["C", 0.5, 1.0, 0.1867], ["C", 0.6667, 0.3333, 0.1867], ["C", 0.8333, 0.6667, 0.1867], ["C", 0.8333, 0.1667, 0.1867], ["Si", 1.0, 0.5, 0.2299], ["Si", 0.1667, 0.8333, 0.2299], ["Si", 0.0, 0.0, 0.2299], ["Si", 0.1667, 0.3333, 0.2299], ["Si", 0.3333, 0.6667, 0.2299], ["Si", 0.3333, 0.1667, 0.2299], ["Si", 0.5, 0.5, 0.2299], ["Si", 0.6667, 0.8333, 0.2299], ["Si", 0.5, 1.0, 0.2299], ["Si", 0.6667, 0.3333, 0.2299], ["Si", 0.8333, 0.6667, 0.2299], ["Si", 0.8333, 0.1667, 0.2299], ["C", 0.1667, 0.6667, 0.2443], ["C", 0.3333, 0.0, 0.2443], ["C", 0.1667, 0.1667, 0.2443], ["C", 0.3333, 0.5, 0.2443], ["C", 0.5, 0.8333, 0.2443], ["C", 0.5, 0.3333, 0.2443], ["C", 0.6667, 0.6667, 0.2443], ["C", 0.8333, 0.0, 0.2443], ["C", 0.6667, 0.1667, 0.2443], ["C", 0.8333, 0.5, 0.2443], ["C", 0.0, 0.8333, 0.2443], ["C", 0.0, 0.3333, 0.2443], ["H", 0.1667, 0.6667, 0.2687], ["H", 0.3333, 0.0, 0.2687], ["H", 0.1667, 0.1667, 0.2687], ["H", 0.3333, 0.5, 0.2687], ["H", 0.5, 0.8333, 0.2687], ["H", 0.5, 0.3333, 0.2687], ["H", 0.6667, 0.6667, 0.2687], ["H", 0.8333, 0.0, 0.2687], ["H", 0.6667, 0.1667, 0.2687], ["H", 0.8333, 0.5, 0.2687], ["H", 0.0, 0.8333, 0.2687], ["H", 0.0, 0.3333, 0.2687], ["Sc", 0.4976, 0.1795, 0.8097], ["Hf", 0.9847, 0.6431, 0.8762], ["O", 0.5591, 0.3545, 0.7351], ["O", 0.659, 0.4024, 0.8226], ["O", 0.4326, 0.2125, 0.8569], ["O", 0.4668, 0.8678, 0.7178], ["O", 0.8275, 0.6844, 0.8531], ["O", 0.3435, 0.666, 0.6632], ["O", 0.0141, 0.0161, 0.9613], ["O", 0.5151, 0.3549, 0.9076], ["O", 0.9005, 0.0253, 0.8468], ["Hf", 0.0181, 0.169, 0.9305], ["O", 0.1496, 0.7731, 0.8485], ["Sc", 0.512, 0.3261, 0.6886], ["O", 0.5064, 0.8527, 0.901], ["O", 0.3863, 0.9824, 0.7781], ["Hf", 0.7423, 0.3502, 0.7403], ["O", 0.889, 0.4932, 0.7751], ["O", 0.7633, 0.7009, 0.7849], ["O", 0.3332, 0.341, 0.7109], ["O", 0.5062, 0.5027, 0.9624], ["O", 0.1087, 0.8133, 0.7861], ["Hf", 0.1927, 0.529, 0.9309], ["O", 0.325, 0.0194, 0.9082], ["O", 0.5199, 0.6134, 0.7291], ["O", 0.0752, 0.4748, 0.8057], ["O", 0.6299, 0.9099, 0.7876], ["Hf", 0.7149, 0.0068, 0.8262], ["O", 0.6494, 0.1588, 0.7185], ["O", 0.1589, 0.8298, 0.9632], ["Hf", 0.6534, 0.9998, 0.6897], ["O", 0.5145, 0.0184, 0.9613], ["O", 0.883, 0.8056, 0.7299], ["O", 0.8356, 0.0098, 0.9095], ["O", 0.8016, 0.4921, 0.907], ["O", 0.1756, 0.3407, 0.6635], ["O", 0.0284, 0.1794, 0.7119], ["O", 0.3215, 0.6594, 0.9626], ["O", 0.8327, 0.1722, 0.9608], ["Sc", 0.2751, 0.7645, 0.6964], ["Hf", 0.289, 0.5067, 0.8098], ["O", 0.8285, 0.6648, 0.6619], ["O", 0.671, 0.2188, 0.78], ["Sc", 0.0116, 0.3423, 0.6894], ["O", 0.1522, 0.8106, 0.6657], ["Hf", 0.6538, 0.5882, 0.8231], ["O", 0.2046, 0.389, 0.7685], ["O", 0.6634, 0.8482, 0.6641], ["O", 0.9396, 0.3389, 0.736], ["O", 0.6696, 0.7008, 0.9037], ["Hf", 0.8572, 0.3578, 0.8122], ["Sc", 0.4823, 0.1717, 0.9343], ["O", 0.8942, 0.1792, 0.8027], ["Sc", 0.1665, 0.1374, 0.6909], ["Hf", 0.8411, 0.3575, 0.9335], ["O", 0.4102, 0.9767, 0.8346], ["Hf", 0.0698, 0.1423, 0.8194], ["O", 0.1703, 0.1758, 0.9037], ["O", 0.0154, 0.8473, 0.8957], ["O", 0.6563, 0.8095, 0.8477], ["O", 0.2079, 0.0214, 0.7221], ["Sc", 0.6911, 0.7804, 0.7499], ["O", 0.1563, 0.3371, 0.9613], ["O", 0.0015, 0.4939, 0.664], ["Hf", 0.659, 0.5516, 0.9318], ["O", 0.4774, 0.5289, 0.7936], ["Sc", 0.9455, 0.1501, 0.7507], ["O", 0.8387, 0.5459, 0.7193], ["Sc", 0.4717, 0.689, 0.8747], ["O", 0.747, 0.9834, 0.7336], ["O", 0.6679, 0.1878, 0.9104], ["O", 0.3231, 0.1473, 0.9623], ["O", 0.4965, 0.9901, 0.6628], ["O", 0.157, 0.0363, 0.8367], ["Hf", 0.8342, 0.8532, 0.8781], ["O", 0.3423, 0.1765, 0.663], ["O", 0.5006, 0.4925, 0.6628], ["O", 0.0007, 0.492, 0.9629], ["O", 0.2154, 0.3292, 0.8394], ["O", 0.6886, 0.1755, 0.8402], ["Sc", 0.6633, 0.3166, 0.8707], ["O", 0.6689, 0.339, 0.9619], ["Hf", 0.2735, 0.7978, 0.8095], ["Sc", 0.922, 0.6898, 0.7624], ["O", 0.3553, 0.2138, 0.7836], ["O", 0.0153, 0.9863, 0.6637], ["O", 0.3236, 0.5013, 0.9009], ["O", 0.6589, 0.8473, 0.9622], ["O", 0.8299, 0.1668, 0.6646], ["Hf", 0.2136, 0.0167, 0.7655], ["O", 0.6607, 0.3326, 0.6627], ["O", 0.3466, 0.6797, 0.8371], ["O", 0.4922, 0.5163, 0.8549], ["O", 0.8184, 0.6583, 0.9618], ["O", 0.1095, 0.7051, 0.7282], ["Hf", 0.347, 0.3396, 0.8791], ["O", 0.1175, 0.6278, 0.9056], ["O", 0.2971, 0.6738, 0.7778], ["O", 0.8845, 0.4468, 0.8544], ["Hf", 0.1148, 0.5282, 0.7549], ["Sc", 0.563, 0.0038, 0.7544], ["Hf", 0.3825, 0.5349, 0.6939], ["O", 0.2076, 0.5355, 0.7131], ["Hf", 0.2716, 0.9874, 0.8639], ["O", 0.0007, 0.3366, 0.9139], ["Sc", 0.1473, 0.9565, 0.9346], ["Hf", 0.9588, 0.7304, 0.696], ["O", 0.0499, 0.0622, 0.7767], ["Sc", 0.4098, 0.3964, 0.7553], ["Hf", 0.643, 0.9726, 0.931]]}, "definitions": "The barrier for holes is the channel's valence edge less the insulator's, and that for electrons is the insulator's conduction edge less the channel's. By our own rule, the glass's valence edge passes over one filled level for every 20 anions, which in oxides usually puts it 0.2 to 0.7 eV under the highest, and with nitrogen can put it further. Its conduction edge passes over up to as many empty levels that are spread over fewer than ten atoms.", "run_times": ["r²SCAN and HSE06 on the channel's crystal (8 atoms): 8 s on 16 vCPUs (Intel Xeon).", "melt, quench and vibrations of the glass with PET-MAD, 6 runs (98 atoms): 1,134 to 1,281 s each on 4 vCPUs (Intel Xeon).", "r²SCAN relaxation of the glass in the DFT code, 6 runs (98 atoms): 154 to 332 s each on 16 vCPUs (AMD EPYC, Intel Xeon).", "levels of the glass in the DFT code, once with HSE06 and twice with dielectric-dependent PBE0, 6 runs (98 atoms): 350 to 711 s each on 16 vCPUs (AMD EPYC, Intel Xeon).", "melt and quench of the insulator on the channel with PET-MAD, 10 runs (278 atoms): 705 to 1,762 s each on 16 vCPUs (AMD EPYC, Intel Xeon).", "r²SCAN relaxation of the stack in the DFT code, 10 runs (374 atoms): 239 to 683 s each on 16 vCPUs (Intel Xeon)."]}